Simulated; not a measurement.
{"formula": "LaMn2Si", "space_group": "R3m", "property": "plasma frequency and Fermi velocity", "method": {"name": "r²SCAN", "program": "The DFT code and BoltzTraP2 26.3.1", "known_error": "In our tests on 28 metals, its plasma frequencies missed the measured ones by 13% in the median and were mostly too high, most of all in the magnets Fe and FeSn, at 1.7 and 2.6 times the measured."}, "notes": ["BoltzTraP2 interpolated the bands from 438 irreducible k-points. The sums over the Fermi surface are at 300 K, without spin–orbit coupling. The plasma frequency is Drude's, unscreened. All electrons are taken to have one mean free path λ, which isn't calculated. Correlations that make electrons heavier are left out.", "These are the figures of the magnetic order that is given, and can change much with that order.", "The remaining notes are on the crystal's structure and ground state.", "r²SCAN can give a metal moments that are too large, or that the real one lacks, and can choose the wrong order.", "r²SCAN's large moments on Mn made several metals' volumes over 5% too large in our tests."], "structure": {"cell": {"a": 4.187, "c": 16.424}, "sites": [["La", "3a", 0, 0, 0], ["Mn", "3a", 0, 0, 0.1975], ["Mn", "3a", 0, 0, 0.5046], ["Si", "3a", 0, 0, 0.7932]], "relaxed_in": "r²SCAN", "starting_structure": "a calculated one from the Alexandria database"}, "values": {"plasma_frequency_eV": 1.25, "rms_fermi_velocity_1e5_m_per_s": 1.47, "resistivity_times_mean_free_path_1e-16_ohm_m2": 63.4, "lowest_plasma_frequency_eV": 0.71, "highest_plasma_frequency_eV": 1.45, "resistivity_times_mean_free_path_along_best_axis_1e-16_ohm_m2": 48.8, "resistivity_times_mean_free_path_along_worst_axis_1e-16_ohm_m2": 158}, "ground_state": {"method": "r²SCAN", "program": "dft", "energy_above_hull_meV_per_atom": 63, "magnetic_order": "antiferromagnetic"}, "notes_on_the_results": {"notes": ["The plasma frequency is 1.45 eV in the ab plane and 0.71 along c, with a root mean square of 1.25. On their own k-mesh, these sums have 0.58 states per eV and atom at the Fermi level.", "The resistivity times λ is 48.8 × 10⁻¹⁶ Ω m² in the ab plane and 158 along c, with a harmonic mean of 63.4."]}, "run_times": {"this_property": ["r²SCAN single point with band energies, 5 runs (8 atoms, 675 k-points, spin-polarised): from 14 s (bands at 66 k-points) to 42 s (bands at 320 k-points) on 16 vCPUs (AMD EPYC), summing to 2.5 min.", "BoltzTraP2, band interpolation and Boltzmann transport, 3 runs (8 atoms, 12 bands): from 5 s (66 irreducible k-points) to 6 s (438 irreducible k-points) on 4 vCPUs (AMD EPYC), summing to 16 s.", "Together these used 41 vCPU-minutes."]}}